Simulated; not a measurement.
{"formula": "CaNi2GeSi", "space_group": "I4mm", "property": "relaxed structure and formation energy", "method": {"name": "r²SCAN", "program": "dft", "known_error": "On alloys and other crystals with few anions or none in our tests, it missed measured formation enthalpies by 0.05 eV per atom and volumes by 1.5% on average. Its competing phases and elements may have used any of our builds. Put on one zero, their energies agreed within 0.13 meV per atom in nine of ten, but about one magnetic run in fifty ended in another state."}, "notes": ["A learned potential took the relaxation's first steps, and DFT finished it. No distortion of lower symmetry was looked for, except any that an order of spins or orbitals brings, so the crystal may be unstable against one.", "The hull is built from a list of measured and predicted phases of these elements, in the same method. Most of those were relaxed by a learned potential and then loosely by DFT, which in a few left the potential's cell as it was.", "In our tests the cohesive energies of 22 transition metals missed by 0.4 eV per atom on average, and a compound carries its elements' errors in proportion.", "The states at the Fermi level are averaged over about 0.1 eV.", "Our list of phases has no other structure of this formula, so none was compared."], "values": {"formation_energy_eV_per_atom": -0.606, "energy_above_hull_meV_per_atom": 14, "cohesive_energy_eV_per_atom": 4.59, "band_gap_eV": 0.0, "states_at_fermi_level_per_eV_per_atom": 0.56, "unenhanced_sommerfeld_coefficient_mJ_per_K2_per_mol_of_atoms": 1.33, "density_g_per_cm3": 5.45, "volume_Å3_per_atom": 15.72, "magnetic_order": "none", "dimensions_of_bonding": 3, "is_polar": true, "nearest_neighbours_Å": {"Ni–Si": 2.28, "Ni–Ge": 2.36, "Ca–Ge": 3.09}, "neighbours": {"Ca": "4 Ge at 3.09 Å, 4 Si at 3.12 Å and 8 Ni (4 at 3.13 and 4 at 3.21 Å) [1 more Si at 3.60 Å]", "Ni": "2 Si at 2.28 Å, 2 Ge at 2.36 Å, 4 Ni at 2.83 Å and 4 Ca (2 at 3.13 and 2 at 3.21 Å)", "Ge": "4 Ni at 2.36 Å, 1 Si at 2.58 Å and 4 Ca at 3.09 Å [1 more Ca at 3.66 Å]", "Si": "4 Ni at 2.28 Å, 1 Ge at 2.58 Å and 4 Ca at 3.12 Å [1 more Ca at 3.60 Å]"}, "shortest_distances_of_other_pairs_Å": {"Ca–Ca": 4.0, "Ge–Ge": 4.0, "Si–Si": 4.0}, "lowest_mixture_of_other_formulas": [{"formula": "Ni2Si", "space_group": "Pnma", "share_of_atoms": 0.6, "formation_energy_eV_per_atom": -0.529, "structure_is_from": "the Materials Project"}, {"formula": "CaGe", "space_group": "Cmcm", "share_of_atoms": 0.4, "formation_energy_eV_per_atom": -0.757, "structure_is_from": "the Materials Project"}], "energy_above_that_mixture_meV_per_atom": 14}, "structure": {"cell": {"a": 3.996, "c": 9.844}, "sites": [["Ca", "2a", 0, 0, 0], ["Ni", "4b", 0, 0.5, 0.2451], ["Ge", "2a", 0, 0, 0.372], ["Si", "2a", 0, 0, 0.6341]], "relaxed_in": "r²SCAN", "before_relaxation": {"source": "a calculated one from the Open Quantum Materials Database", "space_group": "I4mm", "cell": {"a": 4.043, "c": 9.848}, "sites": [["Ca", "2a", 0, 0, 0], ["Ni", "4b", 0, 0.5, 0.2447], ["Ge", "2a", 0, 0, 0.3728], ["Si", "2a", 0, 0, 0.6337]]}}, "notes_on_the_results": {"notes": ["The formation energy is relative to fcc Ca, ferromagnetic fcc Ni, diamond Ge and diamond Si.", "The relaxed crystal is itself among the listed phases, one from OQMD.", "No lower state came from starting with parallel or opposed spins. The first, coarse run had moments, which died in the relaxation."]}, "run_times": {"relaxation_and_ground_state": ["The learned potential PET-OMat, first guess at the structure, which DFT may not use (5 atoms): 9 s on 4 vCPUs (AMD EPYC).", "r²SCAN single point, 12 runs: from 6 s (5 atoms, 400 k-points, light settings) to 18 s (10 atoms, 200 k-points, spin-polarised, light settings) on 4 vCPUs (AMD EPYC), summing to 2.3 min.", "r²SCAN relaxation, 3 runs (5 atoms): from 20 s (1,125 k-points, 4 steps) to 23 s (512 k-points, spin-polarised, 5 steps) on 4 vCPUs (AMD EPYC), summing to 65 s.", "r²SCAN single point with band energies (5 atoms, 576 k-points, bands at 284 k-points): 24 s on 4 vCPUs (AMD EPYC).", "Together these used 16 vCPU-minutes."]}}